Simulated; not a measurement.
{"formula": "Tm3Ru4Ge13", "space_group": "Pm-3n", "property": "Mössbauer parameters", "of": {"nucleus": "99Ru"}, "method": {"name": "r²SCAN", "program": "our DFT code", "known_error": "In our tests its isomer shifts missed 11 measured ones by 0.06 mm/s on average, of a range of 1.9."}, "notes": ["The parameters are for atoms at rest. Velocities are for the γ ray of 89.4 keV. The coupling is eQVzz, for the excited level's tabulated quadrupole moment Q of +231 mb (Stone, IAEA, INDC(NDS)-0833, 2021).", "The isomer shift is against Ru metal, from the density at the nucleus by a straight line that is fitted to the measured shifts of 11 sites. Four of those are complex ions, which we calculated in salts of our own choice. We haven't compared this nucleus's calculated couplings with measured ones. Any hyperfine field from the 4f moments of Tm is left out.", "The remaining notes are on the crystal's structure and ground state.", "Tm is calculated as trivalent, with its 4f electrons held in the core, so their moment and levels are left out. Its PAW file is pslibrary's, regenerated with an added f projector that was set by agreement with VASP."], "values": {"sites": {"Ru": {"isomer_shift_mm_per_s": -0.34, "quadrupole_coupling_mm_per_s": 0.15, "Vzz_1e21_V_per_m2": 1.94, "asymmetry": 0, "Vzz_axis": "along ⟨111⟩"}}}, "structure": {"cell": {"a": 8.944}, "sites": [["Tm", "6c", 0.25, 0, 0.5], ["Ru", "8e", 0.25, 0.25, 0.25], ["Ge", "2a", 0, 0, 0], ["Ge", "24k", 0, 0.1459, 0.2992]], "relaxed_in": "r²SCAN", "starting_structure": "a calculated one from the Materials Project"}, "ground_state": {"method": "r²SCAN", "program": "our DFT code", "energy_above_hull_meV_per_atom": 60, "magnetic_order_without_4f_moments": "none"}, "notes_on_the_results": {"notes": ["By Löwdin's projections, Ru's d orbitals hold 7.53 electrons, and dxy + dx²−y² − (dxz + dyz)/2 − dz² is +0.13, with z along the axis of Vzz. These counts move charge from anions to cations, so they compare only between sites with like neighbours, and to about 0.03 electron. A positive imbalance makes Vzz more positive, but uneven p orbitals, which aren't counted, often outweigh it."]}, "run_times": {"this_property": ["Our DFT code, r²SCAN single point with electric field gradients, 2 runs (40 atoms): 38 s (5×5×5 k-mesh) and 41 s (128 k-points) on 16 vCPUs (Intel Xeon).", "Our DFT code, r²SCAN single point (40 atoms, 128 k-points): 64 s on 16 vCPUs (Intel Xeon).", "Together these used 38 vCPU-minutes."]}}